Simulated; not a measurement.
{"formula": "MnTiV4O12", "space_group": "C2", "property": "orbital make-up of the electronic states", "method": {"name": "r²SCAN+U (U = 1.7 eV on Mn, 1.4 eV on Ti and 1 eV on V), with Löwdin's projections of the states", "program": "our DFT code", "known_error": "In our tests on eleven compounds of Cr to Ni, VASP's U, which acts on other orbitals than our DFT code's, gave the d states 1 to 9 points more of the valence edge, in one made the lowest empty state another band's, and moved the d states' centre up by up to 0.4 eV and the anion's p down by up to 0.6 in the five where those were compared, while another choice of orbitals often changes a share by 10 to 60% of itself."}, "notes": ["Our DFT code projects the states on free atoms' orbitals, made orthogonal by Löwdin's method, and our own script averages over energy, so counts and shares are approximate.", "A shell's centre is the mean energy of the middle 80% of its filled states, over all its element's atoms, and its marks are the means around their 10% and 90% points. Its count includes its share of the bonds, so a formally empty shell has one too.", "What a shell has below the lowest energy that is counted, as in the 2s bands of N, O and F, is left out, so its count can be short.", "Energies are from the valence-band top, and states are counted down to −12 eV. A shell may have gaps between its marks, so its centre is a mean and needn't be a level. Weight in a distant band can pull a mark far out, and the centre too.", "The U lowers the filled states of the shell that it acts on and raises the empty ones, so these figures depend on its size.", "The shares of the highest filled and the lowest empty state are means over any states that are degenerate with them. Those within 0.3 eV can differ, since a flatter band nearby can outweigh that state.", "The rest of the states lies in shells that aren't named, such as most elements' outer s, or in no orbital, as between the atoms. Most metals' empty p shells aren't projected on, so their neighbours' counts and shares take in part of that weight.", "The remaining notes are on the crystal's structure and ground state.", "In our tests on oxides, the gap in r²SCAN with a U missed measured ones by 0.5 eV on average, and was about as often too wide as too narrow.", "r²SCAN+U can choose the wrong magnetic order, or give one to a crystal that really has none."], "caution": "The crystal's structure or ground state is in some doubt; see the notes after the results.", "structure": {"cell": {"a": 10.503, "b": 8.955, "c": 5.562, "beta": 107.85}, "sites": [["Mn", "2a", 0, -0.0131, 0], ["Ti", "2b", 0, 0.1646, 0.5], ["V", "4c", 0.2193, 0.6828, 0.0512], ["V", "4c", 0.2197, 0.4779, 0.5696], ["O", "4c", 0.1051, 0.0189, 0.3983], ["O", "4c", 0.1082, 0.1595, 0.8615], ["O", "4c", 0.1272, 0.3224, 0.4703], ["O", "4c", 0.162, 0.5841, 0.2539], ["O", "4c", 0.1545, 0.6196, 0.7461], ["O", "4c", 0.1835, 0.8696, 1.0763]], "relaxed_in": "r²SCAN+U (U = 1.7 eV on Mn, 1.4 eV on Ti and 1 eV on V)", "starting_structure": "a calculated one from the Materials Project"}, "values": {"filled_shells": {"Mn 3d": {"electrons_per_atom": 5.1, "centre_eV": -2.58, "lower_mark_eV": -5.3, "upper_mark_eV": -0.6}, "Ti 3d": {"electrons_per_atom": 1.8, "centre_eV": -4.83, "lower_mark_eV": -5.9, "upper_mark_eV": -2.6}, "V 3d": {"electrons_per_atom": 2.9, "centre_eV": -4.29, "lower_mark_eV": -5.7, "upper_mark_eV": -0.7}, "O 2p": {"electrons_per_atom": 4.8, "centre_eV": -3.87, "lower_mark_eV": -5.7, "upper_mark_eV": -2.1}}, "shares_within_0.3_eV_of_the_valence_band_top_percent": {"V 3d": 64, "O 2p": 26, "Mn 3d": 6, "Ti 3d": 2, "the rest": 3}, "shares_within_0.3_eV_of_the_conduction_band_bottom_percent": {"V 3d": 59, "Ti 3d": 26, "O 2p": 11, "the rest": 3}, "shares_of_the_highest_filled_state_percent": {"V 3d": 59, "O 2p": 25, "Mn 3d": 10, "Ti 3d": 3, "the rest": 4}, "shares_of_the_lowest_empty_state_percent": {"V 3d": 61, "Ti 3d": 29, "O 2p": 7, "the rest": 3}}, "ground_state": {"method": "r²SCAN+U", "program": "our DFT code", "energy_above_hull_meV_per_atom": 58, "magnetic_order": "antiferromagnetic", "kind_of_order_is_decided_in_this_method": false}, "notes_on_the_results": {"notes": ["The remaining notes are on the crystal's structure and ground state.", "The crystal's relaxation moved far from the starting structure.", "The magnetic order is undecided, since the lowest states are too close to rank with confidence.", "The gap depends on the order: in r²SCAN+U and on the same k-points, another state, with a net moment of 7.0 μB per formula unit, has a gap that is 0.27 eV narrower.", "The electrons with a U may settle in several states, and this is the lowest that a search found in this cell."]}, "run_times": {"this_property": ["Our DFT code, r²SCAN+U single point with density of states (36 atoms, 45 k-points, 420-point k-mesh for the density of states, spin-polarised): 15 min on 16 vCPUs (Intel Xeon)."]}}